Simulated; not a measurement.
{"formula": "Rb2CdU2Te6", "space_group": "C2/m", "property": "magnetic ordering temperature, exchange couplings and magnons", "method": {"name": "r²SCAN linear response, with a classical Monte Carlo", "program": "The DFT code and UppASD 6.0.2", "known_error": "Our tests had too few crystals with such spins to give its error."}, "notes": ["These values belong to the calculated collinear order, which may well not be the real one, and another order would have others.", "The spins are turned slightly, with all the electrons free to relax, and the energy is mapped on E = −Σ J e·e over pairs of unit vectors, so a positive J favours parallel spins.", "The response is on a k-mesh of 40 points, with 232 empty bands and a smearing of 0.05 eV.", "The Curie–Weiss temperature is much rougher than an ordering temperature, and can have the wrong sign where couplings compete.", "With the same couplings, quantum spins S would have mean-field and Curie–Weiss temperatures (S + 1)/S times as large as these classical ones.", "The remaining notes are on the crystal's structure and ground state.", "A partly filled 5f shell has several states in r²SCAN, and a calculation can end in one that is up to 0.1 eV per atom above the lowest, with another gap and another ranking of the magnetic orders.", "The ground state's moments on uranium are the spins alone, without the orbital moments that spin–orbit coupling brings. The real moments on uranium, and their order, may be quite different, or they may vanish.", "r²SCAN+rVV10 can choose the wrong magnetic order, or give one to a crystal that really has none."], "caution": "Some of these results are doubtful; see the notes after them.", "structure": {"cell": {"a": 7.587, "b": 13.171, "c": 9.022, "beta": 106.06}, "sites": [["Rb", "4g", 0, 0.1662, 0], ["Cd", "2c", 0, 0, 0.5], ["U", "4h", 0, 0.333, 0.5], ["Te", "4i", 0.2751, 0, 0.2959], ["Te", "8j", 0.2345, 0.1659, 0.6996]], "relaxed_in": "r²SCAN+rVV10", "starting_structure": "a calculated one from the Alexandria database"}, "values": {"neel_temperature_K": null}, "ground_state": {"method": "r²SCAN+rVV10", "program": "dft", "energy_above_hull_meV_per_atom": 63, "magnetic_order": "antiferromagnetic"}, "notes_on_the_results": {"notes": ["Because of the f moments of U, none of the figures below is given as a value.", "In this calculation it is an insulator, with a gap of 0.36 eV. That is judged on a k-mesh, between whose points so narrow a gap may close. Its spins are U 2.04 μB, with what they induce around them. Spin–orbit coupling is left out, and the functional describes the f moments of U badly, so what follows may be far from the truth.", "The chief couplings in meV, each with the first atom's number of such neighbours and how their spins lie: U–U +50.0 (2 at 4.38 Å, parallel), +15.1 (1 at 4.40 Å, opposed), −2.5 (6 at 7.60 Å, 67% opposed).", "All of one atom's couplings add up to: U +90.4 meV. In such a sum each counts as positive where it favours this order. The model fades them out between 7 and 14 Å, and each sum is of the faded ones, though the chief couplings are given whole. In the model, parallel spins lie 5.3 meV per spin below this order, with the structure held.", "Cooled in UppASD, the model ends in another collinear order, 5.3 meV per spin below this order. That gain is 10.5% of the cooled state's energy. In that state the U–U pairs at 4.40 Å that are opposed in this order have a mean cosine of +1.00, and the U–U pairs at 7.60 Å that are opposed in this order have a mean cosine of +1.00.", "In a classical Monte Carlo (UppASD) the cooled state orders at 76 K, against 391 K in mean field. That state isn't the collinear order that was calculated. Couplings from small turns may not hold so far from the calculated order, so they suggest only that turning some spins would lower it. In one direction its order has next to no stiffness, since its layers or chains are hardly coupled or since couplings cancel, and a lone layer or chain of such spins never quite orders. So the Monte Carlo's figure is only an estimate: the temperature at which the order spreads across the finite sample that was simulated, or across one of its layers. Whether and where the real crystal orders would depend on its anisotropy and on quantum fluctuations, which are left out. The Curie–Weiss temperature is +390 K for these classical spins.", "The remaining notes are on the crystal's structure and ground state.", "The ground state's band edges weren't searched for again with spin–orbit coupling, so its gap with that may be too wide.", "In r²SCAN+rVV10, a gap as narrow as this crystal's is often half the real one, or less."]}, "run_times": {"this_property": ["r²SCAN single point (22 atoms, 20 k-points, spin-polarised, light settings): 23 s on 16 vCPUs (Intel Xeon).", "r²SCAN single point with exchange couplings (22 atoms, 40 k-points, spin-polarised): 18 min on 32 vCPUs (Intel Xeon).", "UppASD, classical Heisenberg Monte Carlo temperature scan with the model's ground state (4 spins and 104 couplings per cell, supercells of some thousands of spins): 42 s on 16 vCPUs (AMD EPYC).", "Together these used 9.9 vCPU-hours."]}}